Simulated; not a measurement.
{"formula": "K", "space_group": "Im-3m", "property": "sound speeds, the Debye temperature, and rough estimates of the thermal conductivity", "method": {"name": "Christoffel's equation for sound, starting from the crystal as relaxed in vdW-DF-cx", "program": "VASP 6.6.1", "run_in": "vdW-DF-cx", "by_quantity": ["Debye temperature, longitudinal speed of sound, transverse speed of sound: vdW-DF-cx, from the elastic constants"], "in_general": "The elastic constants, from strained cells in the ground state's own method, give the speeds and the Debye temperature. Cahill's model gives the conductivity of a glass, and Slack's formula a rough one for the crystal, with no scattering calculated and the anharmonicity guessed from Poisson's ratio. In our test on 51 measured crystals, with r²SCAN's elastic constants, Slack's was typically off by a factor of 2.6, either way. The ground state's own program gives the stresses. Our own scripts fit the elastic constants to them, and apply the published formulas."}, "values": {"longitudinal_sound_speed_of_a_polycrystal_in_km/s": 2.39, "shear_sound_speed_of_a_polycrystal_in_km/s": 1.21, "Debye_mean_of_the_sound_speeds_in_km/s": 1.27, "highest_sound_speed_in_any_direction_in_km/s": 2.8, "lowest_sound_speed_in_any_direction_in_km/s": 0.66, "acoustic_impedance_of_a_polycrystal_in_MRayl": 2.1, "Debye_temperature_from_the_elastic_constants_in_K": 90, "least_lattice_thermal_conductivity_at_300_K_by_Cahill's_model_in_W/(m_K)": 0.15, "lattice_thermal_conductivity_at_300_K_by_Slack's_formula_in_W/(m_K)": null}, "structure": {"cell": {"a": 5.295}, "sites": [["K", "2a", 0, 0, 0]], "relaxed_in": "vdW-DF-cx", "starting_structure": "a measured one from the Crystallography Open Database"}, "notes_on_the_results": {"notes": ["Sound, from the elastic constants by VASP's vdW-DF-cx: in a polycrystal 2.39 km/s lengthwise and 1.21 in shear, from a bulk modulus of 3.3 GPa, a shear modulus of 1.3 GPa and a density of 0.87 g/cm³. Its acoustic impedance is 2.1 MRayl.", "The three waves' speeds in km/s are 2.08, 1.76 and 1.76 along a. Over all directions they range from 0.66 to 2.80.", "Debye temperature: 90 K, from a mean speed of 1.27 km/s, which is over the single crystal's directions and weights the slowest waves most.", "Cahill's model gives 0.15 W/(m K) at 300 K for the conductivity that its lattice would have as a glass, which is roughly the least that it could have.", "In vdW-DF-cx it is a metal, whose electrons carry and scatter heat, so Slack's estimate is left out."]}, "run_times": {"this_calculation": ["The learned potential PET-OMat, finite-difference Hessian to precondition DFT's relaxation, 2 runs (1 atom): 1 s each on 4 vCPUs (AMD EPYC).", "VASP, vdW-DF-cx relaxation in a fixed cell for the elastic constants, 2 runs (1 atom, 18×18×18 k-mesh, 1 step): 59 to 97 s each on 16 vCPUs.", "Together these used 42 vCPU-minutes."]}}